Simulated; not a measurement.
{"formula": "HfMnAl", "space_group": "Imma", "property": "magnetocrystalline anisotropy and orbital moments", "method": {"name": "r²SCAN with spin–orbit coupling, in the projected form, by second variation, summed by tetrahedra, without the spins' canting", "program": "dft", "known_error": "On 20 ferromagnetic metals in our tests, given their measured structures and orders, it had the measured easy direction for 16 and the anisotropy constant within a factor of two for 10, but another order can reverse its sign. r²SCAN has no unique form for spins that can tilt. On 60 random magnets with small cells, in the DFT code but with smearing, older PAW data and coarser k-meshes, the spin–orbit part in its multicollinear form, which we trust less, differed from the projected form's by a median of 21%, and had the other sign for 6."}, "notes": ["With so heavy an element, second variation can be a third off a self-consistent result.", "The anisotropy is for 0 K, and includes the dipolar energy. We haven't tested the orbital moments against measurements.", "The remaining notes are on the crystal's structure and ground state.", "r²SCAN can give a metal moments that are too large, or that the real one lacks, and can choose the wrong order.", "r²SCAN's large moments on Mn made several metals' volumes over 5% too large in our tests."], "caution": "The crystal's structure or ground state is in some doubt; see the notes after the results.", "values": {"anisotropy_constant_MJ_per_m3": 2.84, "anisotropy_energy_meV_per_magnetic_atom": 0.89, "easy_axis": "[0 1 −0.53]", "hard_axis": "a", "direction_is_clear_of_the_k_point_error": true, "orbital_moments_μB": {"spins along [0 1 −0.53]": {"Mn": -0.015}, "spins along [0 1 0.96]": {"Mn": -0.025}}}, "structure": {"cell": {"a": 5.163, "b": 5.265, "c": 7.364}, "sites": [["Hf", "4e", 0, 0.25, 0.6207], ["Mn", "4c", 0.25, 0.25, 0.25], ["Al", "4a", 0, 0, 0]], "relaxed_in": "r²SCAN", "starting_structure": "a calculated one from the Alexandria database"}, "ground_state": {"method": "r²SCAN", "program": "dft", "energy_above_hull_meV_per_atom": 1, "magnetic_order": "antiferromagnetic"}, "notes_on_the_results": {"notes": ["In the calculated order, spins are opposed in all of the Mn–Mn pairs at 2.58 Å. The real crystal's pattern can be another.", "Spin–orbit coupling is added to the collinear state by second variation. In r²SCAN the spin moments within atomic spheres are Mn ±3.26 μB.", "The easiest direction is [0 1 −0.53]. Spins along [0 1 0.96] cost 0.89 meV per magnetic atom more, and along a, the hardest, 1.86. The barrier between the first two is K = 2.84 MJ/m³, to within about 0.17 from the k-points and how they are summed. The order has less symmetry than the crystal, and this is for the domain whose spins are reversed by the shortest step along [1 1 −1] and kept by that along [111].", "In meV per magnetic atom, the energy along [0 1 0.96] less that along [0 1 −0.53] is made of +0.78 from spin–orbit coupling in second variation with smearing, +0.10 from removing the smearing and +0.01 from the dipolar fields between the atoms (without a sample's shape). Half the change in each element's spin–orbit energy is Hf +0.56, Mn +0.19, Al +0.01. That splits what two elements cause together equally between them, and would add up to the first part if second order were exact.", "Orbital moments are means over a site's atoms, projected on orthogonalised (Löwdin) atomic orbitals, in second variation, and positive where parallel to the atom's spin.", "The dipolar part is summed over the spin density of the run without spin–orbit coupling. It leaves out each atom's field on itself, taking an atom to be all the points that lie nearest to it.", "In its projected form, r²SCAN sees the spin density only along the direction that is being tested, so a tilt of the spins away from that direction has no exchange field. Symmetry lets the spins cant when they lie along some of these directions. The projected form leaves out the energy of that canting, which can exceed the whole anisotropy, and reverse its sign.", "The finest k-mesh has 1,568 points. The directions' energies are summed on it by tetrahedra, which have no smearing but converge more slowly with the k-mesh. The density, the spin and orbital moments and the elements' shares have a Gaussian smearing of 0.1 eV. The PAW data and the cutoff, of 528 eV, are the defaults of the DFT code.", "The remaining notes are on the crystal's structure and ground state.", "In its magnetic order, a distortion strains the crystal by up to 0.5% and shifts atoms by up to 0.02 Å, which is averaged out in the structure that is given."]}, "run_times": {"this_property": ["r²SCAN single point (12 atoms, 196 k-points, spin-polarised): 49 s on 8 vCPUs (Intel Xeon).", "NumPy and SciPy, dipolar sum over the spin density: 9 s on 8 vCPUs (Intel Xeon).", "r²SCAN single point with force-theorem magnetic anisotropy, continued from the converged state (12 atoms, 196 k-points, 1,568-point k-mesh for the non-self-consistent bands, spin-polarised): 9.7 min on 8 vCPUs (Intel Xeon).", "Together these used 85 vCPU-minutes."]}}